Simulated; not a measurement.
{"formula": "HgAsP", "space_group": "R3m", "property": "lattice thermal conductivity", "of": {"temperature_K": 300}, "method": {"name": "the phonons' Boltzmann equation with three-phonon, four-phonon and isotope scattering, and wave-like tunnelling between branches, on forces from r²SCAN+rVV10", "program": "The DFT code, phono3py 4.13 and FourPhonon 1.3, with our own scripts for the force constants", "known_error": "In our tests near 300 K, some in PBEsol, crystals that were too anharmonic for this method or had imaginary modes came out at 0.3 to 4 times the measured value."}, "notes": ["As and P are ordered here on sites with like surroundings, over which a real sample may mix them at random. The conductivity is the ordered model's. Scattering by disorder is left out, so the disordered alloy's may be several times lower, above all where it mixes unlike masses.", "Wavevectors q are in the reciprocal axes of the conventional cell.", "The values leave out spin–orbit coupling.", "The remaining notes are on the crystal's structure and ground state.", "Without spin–orbit coupling, a narrow gap in r²SCAN+rVV10 of a compound of Sb, Te, Hg or Tl can be too wide as well as too narrow."], "caution": "Some of these results are doubtful; see the notes after them.", "structure": {"cell": {"a": 3.414, "c": 22.035}, "sites": [["Hg", "3a", 0, 0, 0], ["As", "3a", 0, 0, 0.4755], ["P", "3a", 0, 0, 0.2016]], "relaxed_in": "r²SCAN+rVV10", "starting_structure": "a calculated one from the Alexandria database"}, "values": {"conductivity_W_per_m_K": null}, "ground_state": {"method": "r²SCAN+rVV10", "program": "dft", "energy_above_hull_meV_per_atom": 62, "magnetic_order": "none"}, "notes_on_the_results": {"notes": ["The conductivity isn't settled, since at 300 K the calculated widths of its phonons are on average 30.9% of their frequencies, counting none as over 100%, and we trust this perturbation theory only up to 8%. Without four-phonon scattering, whose calculated rates are unsure once they are so high, the mean width would be 20.0%. The fitted force constants give no imaginary phonon.", "The solution itself came to 3.19 W/(m K), as a mean over directions. That and the figures below may be far off, and count as no values. In our tests, crystals that were too anharmonic mostly came out at 0.4 to 0.9 times their measured conductivities, but CuI at 4 times. The force constants were fitted to the forces in 128 randomly displaced supercells, with Born charges found by perturbation theory with r²SCAN.", "By direction, the solution came to 4.72 W/(m K) in the plane of a and b, and 0.11 along c. The lowest isn't settled, since much of it is tunnelling between modes, which this method overestimates across weakly bound layers or chains.", "The heat capacity is 1.56 MJ/(m³ K). In displacements as large as classical thermal motion's, the cubic forces are 17% of the harmonic ones. The strongest bonds set that figure, which says little of a loosely held atom. Over all the modes, most of which carry little heat, the phonons' widths are on average 30.9% of their frequencies, and would be 20.0% without four-phonon scattering. Four-phonon collisions make 18% of the scattering of those that carry the heat.", "Half of the heat is carried by phonons below 113 cm⁻¹, and nine tenths below 333, in a spectrum that reaches 422 and whose widest gap runs from 167 to 310. Half is carried by free paths of over 13 nm, in modes that hold 5.7% of the heat capacity. Half is carried by phonons that are faster than 2.6 km/s, and half by those that live longer than 4.7 ps. These medians follow whichever modes still carry the heat, so more scattering can raise them.", "By frequency, 33% of the heat is carried below 100 cm⁻¹, and from there, in steps of 50 cm⁻¹, the shares are 51, 4, 0, 0, 4 and 7%, with 1% above 400. By branch, counted from the lowest at each wavevector, the first 6 carry 0, 0, 0, 6, 38 and 42%, and the other 3 together 12%.", "These are the 8 modes with the largest shares of the heat on this mesh of 5,625 wavevectors, each with its number of equivalent wavevectors, its frequency, speed and lifetime, and their joint share: branch 6 at q = (1/25, 3/25, 4/3), ×12, 95 cm⁻¹, 4.5 km/s, 5.5 ps, 0.5%; branch 6 at q = (3/25, 1/25, 4/3), ×12, 96 cm⁻¹, 4.5 km/s, 5.4 ps, 0.5%; branch 6 at q = (1/25, 3/25, 1), ×12, 95 cm⁻¹, 4.5 km/s, 5.3 ps, 0.5%; branch 6 at q = (3/25, 1/25, 1/3), ×12, 96 cm⁻¹, 4.6 km/s, 5.0 ps, 0.5%; branch 6 at q = (3/25, 1/25, 1), ×12, 96 cm⁻¹, 4.5 km/s, 4.9 ps, 0.5%; branch 6 at q = (3/25, 1/25, 0), ×12, 95 cm⁻¹, 4.6 km/s, 4.8 ps, 0.5%; branch 6 at q = (1/25, 3/25, 1/3), ×12, 95 cm⁻¹, 4.6 km/s, 4.6 ps, 0.4%; branch 6 at q = (1/25, 3/25, 2/3), ×12, 95 cm⁻¹, 4.5 km/s, 4.7 ps, 0.4%. The modes nearest Γ also stand for the longer waves that the mesh misses, so their shares, and those of the lowest frequencies, depend on the mesh. The four-phonon rates are sampled at random, so the lifetime and share of a mode that is scattered mostly that way can be far off.", "It would be 27% higher without four-phonon scattering, the same with one isotope of each element, and 6% lower by relaxation times, which treat every collision as resisting the flow. Tunnelling between modes gives 2% of it, or 0.06 W/(m K), which is left out of the shares of the heat above. In grains of 100 nm, whose walls scatter every phonon, it is 2.84 W/(m K), or 89% as much. Of the heat in those grains, tunnelling aside, half is carried below 113 cm⁻¹ and nine tenths below 339, and the lowest three branches carry 1%.", "By the fitted force constants, the lowest optical mode at Γ is 22 cm⁻¹, moving the atoms mostly perpendicular to c, with 46% of its kinetic energy on As, 35% on Hg and 19% on P; and the lowest mode of the waves that double the cell, at q = (1/2, 0, 1/2), is 13 cm⁻¹, moving the atoms mostly perpendicular to c, with 100% of its kinetic energy on Hg. Under 40 cm⁻¹ the fit can be off by tens of cm⁻¹, and can hide a weak instability.", "At 300 K its phonons are strongly damped. Heat then also shifts their frequencies, which is left out, and can change the value by a third or more.", "A separate calculation of its harmonic spectrum, by frozen waves, found no imaginary mode at its own wavevectors."]}, "run_times": {"this_property": ["Drawing of randomly displaced supercells: 1 s on 4 vCPUs (AMD EPYC).", "r²SCAN+rVV10 single point, 88 runs: from 9 s (21 atoms, 2×2×2 k-mesh) to 25 s (27 atoms, 10 k-points) on 4 vCPUs (AMD EPYC), summing to 25 min.", "r²SCAN+rVV10 single point, 44 runs: from 9 s (21 atoms, 18 k-points) to 23 s (30 atoms, 3×3×3 k-mesh) on 16 vCPUs, summing to 9.9 min.", "r²SCAN DFPT permittivity and Born charges with their ground state (3 atoms, 432 k-points, 2,048-point k-mesh for the density and further k-points of its own for the field's response): 1.9 min on 4 vCPUs (AMD EPYC).", "phono3py and FourPhonon, phonon Boltzmann transport with three-phonon scattering and randomly sampled four-phonon processes, after a fit of force constants to given forces (3 atoms, 5,625 three-phonon q-points): 3.2 min on 16 vCPUs (Intel Xeon).", "Together these used 5.3 vCPU-hours."]}}